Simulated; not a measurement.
{"material": "amorphous Y₂O₃ on In₂AsP", "family": "amorphous insulators on silicon, germanium and other cubic channels", "design": {"channel": "In2AsP", "host": "Y", "guest": null, "share": 0.1, "nitrogen": 0}, "what": "one periodic stack of amorphous Y₂O₃ and In₂AsP(001), with two interfaces", "formula": "In48Y56As20O96P20", "method": "A stack is periodic, with two abrupt interfaces on In₂AsP(001), and has no native oxide, interlayer, hydrogen or fixed charge. Both of the channel's faces end in In. The insulator has just enough extra anions to take the electrons of the faces' cut bonds. The channel is an unstrained, ordered cell of eight atoms, and not a random alloy. The insulator was melted and quenched between the faces by the learned potential PET-MAD, with every mass set to 25 u, under restraints that keep the channel whole, its back bonds free of anions, the anions apart and the film unpolarised. Then r²SCAN relaxed it for up to about eight steps at one k-point, with the channel's inner planes held, and lined up the two sides by the potentials at their atoms. The insulator's edges are medians over 6 cells of the glass alone, which PET-MAD quenched and r²SCAN relaxed. They are from PBE0 with 1/ε∞ of exact exchange, in one snapshot of PET-MAD's zero-point and 300 K vibrations. The channel's edges are HSE06's at r²SCAN's lattice, with the valence edge raised as spin–orbit coupling raises r²SCAN's. The code is our DFT code, but for the channel's lattice and spin–orbit shift and the glass's ε∞, which are VASP's.", "check_against_measurements": {"summary": "This method failed its check, against internal photoemission from one group on 12 channels and photoemission from seven groups on silicon. Between channels, a change in the insulator's conduction edge over the channel's valence edge was 0.68 eV off (root mean square), where 0.5 was allowed and predicting no change gives 0.70. A change of insulator was 0.69 eV off for electrons, against 0.64, and 0.87 for holes, against 0.92. Without silica, both were about twice as far off as predicting no change. Against internal photoemission, the conduction edges of insulators other than silica lay 0.5 eV too low on silicon, on average, and 0.5 eV too high on germanium. Barriers for holes were 0.7 eV too high on average, and Al₂O₃'s and HfO₂'s on silicon 0.9 to 2.3 eV too high. Nine of the alloy channels weren't compared, SiGe among them. The channel's gap, which the barrier for electrons subtracts, is unchecked, as are the density, the permittivity and the bonds.", "properties": {}}, "caveats": ["The potential feels no long-range field, and it sets where the ions near the interface end up, and so the interface's dipole. Melting eight pairs again in r²SCAN moved their mean barriers by up to 0.7 eV, and the standard errors leave that out.", "A stack has a gap if r²SCAN gives it over 0.3 eV at its one k-point. The others are averaged in, and the mean is unsound if they are the majority.", "By our own rule, a cell is partly crystallised if its cations' strongest Bragg peak is over half a perfect crystal's. Glassy ones have 0.15 to 0.4 of it, and some lie between.", "The hybrid's gaps of these glasses can miss those of real films by about 2 eV either way. Silica's is 9.9 eV against a measured 8.9 (Afanas'ev and Stesmans, 2000)."], "this_stack": {"electron_barrier_ev": 2.4, "hole_barrier_ev": 2.32, "r2scan_gap_at_one_k_point_ev": 1.541}, "mean_of_all_stacks": {"electron_barrier_ev": 2.58, "hole_barrier_ev": 2.14, "percent_with_a_gap": 90.0}, "partly_crystallised": false, "strongest_bragg_peak_of_the_cations": 0.297, "mean_atom_of_the_channel_faces": {"bonds_to_insulator_anions": 2.438, "bonds_to_insulator_cations": 0.062, "bonds_along_the_face": 0.0, "share_with_under_four_bonds": 0.0}, "largest_force_left_ev_angstrom": 0.033, "quench_ps": 13.8, "structure_from_learned_potential": {"lattice_angstrom": [[12.012, 0.0, 0.0], [0.0, 12.012, 0.0], [0.0, 0.0, 33.169]], "sites_fractional": [["In", 0.0291, 0.0242, 0.4504], ["In", 0.2751, 0.2858, 0.4558], ["In", 0.9964, 0.5004, 0.4532], ["In", 0.2784, 0.767, 0.462], ["In", 0.5118, 0.0359, 0.4628], ["In", 0.76, 0.2827, 0.4626], ["In", 0.5008, 0.5, 0.444], ["In", 0.7305, 0.7491, 0.4454], ["P", 0.1288, 0.3839, 0.4093], ["As", 0.3764, 0.1349, 0.4109], ["P", 0.137, 0.8747, 0.4106], ["As", 0.3696, 0.6361, 0.406], ["P", 0.6354, 0.3765, 0.4064], ["As", 0.8812, 0.1447, 0.411], ["P", 0.6188, 0.895, 0.4104], ["As", 0.8794, 0.6338, 0.4051], ["In", 0.0095, 0.2554, 0.3624], ["In", 0.2491, 0.0037, 0.3632], ["In", 0.0125, 0.7591, 0.3618], ["In", 0.2453, 0.5042, 0.3614], ["In", 0.5089, 0.2527, 0.3626], ["In", 0.7552, 0.0109, 0.3647], ["In", 0.5092, 0.7578, 0.3626], ["In", 0.7503, 0.504, 0.3611], ["P", 0.125, 0.125, 0.3169], ["As", 0.375, 0.375, 0.3169], ["P", 0.125, 0.625, 0.3169], ["As", 0.375, 0.875, 0.3169], ["P", 0.625, 0.125, 0.3169], ["As", 0.875, 0.375, 0.3169], ["P", 0.625, 0.625, 0.3169], ["As", 0.875, 0.875, 0.3169], ["In", 0.004, 0.0, 0.2716], ["In", 0.246, 0.25, 0.2716], ["In", 0.004, 0.5, 0.2716], ["In", 0.246, 0.75, 0.2716], ["In", 0.504, 0.0, 0.2716], ["In", 0.746, 0.25, 0.2716], ["In", 0.504, 0.5, 0.2716], ["In", 0.746, 0.75, 0.2716], ["P", 0.125, 0.375, 0.2263], ["As", 0.375, 0.125, 0.2263], ["P", 0.125, 0.875, 0.2263], ["As", 0.375, 0.625, 0.2263], ["P", 0.625, 0.375, 0.2263], ["As", 0.875, 0.125, 0.2263], ["P", 0.625, 0.875, 0.2263], ["As", 0.875, 0.625, 0.2263], ["In", 0.004, 0.25, 0.1811], ["In", 0.246, 0.0, 0.1811], ["In", 0.004, 0.75, 0.1811], ["In", 0.246, 0.5, 0.1811], ["In", 0.504, 0.25, 0.1811], ["In", 0.746, 0.0, 0.1811], ["In", 0.504, 0.75, 0.1811], ["In", 0.746, 0.5, 0.1811], ["P", 0.125, 0.125, 0.1358], ["As", 0.375, 0.375, 0.1358], ["P", 0.125, 0.625, 0.1358], ["As", 0.375, 0.875, 0.1358], ["P", 0.625, 0.125, 0.1358], ["As", 0.875, 0.375, 0.1358], ["P", 0.625, 0.625, 0.1358], ["As", 0.875, 0.875, 0.1358], ["In", 0.0019, 0.0064, 0.0906], ["In", 0.2509, 0.2465, 0.0882], ["In", 0.0034, 0.5034, 0.0896], ["In", 0.2473, 0.7514, 0.088], ["In", 0.4931, 0.0088, 0.0894], ["In", 0.7468, 0.2475, 0.0917], ["In", 0.5052, 0.5022, 0.0882], ["In", 0.7426, 0.7487, 0.0907], ["P", 0.1323, 0.3807, 0.0444], ["As", 0.3714, 0.128, 0.035], ["P", 0.1311, 0.8928, 0.0462], ["As", 0.3869, 0.6358, 0.0396], ["P", 0.6243, 0.3648, 0.0453], ["As", 0.8882, 0.1441, 0.0458], ["P", 0.6137, 0.8748, 0.0469], ["As", 0.8729, 0.6302, 0.0424], ["In", 0.0248, 0.27, 0.9926], ["In", 0.2249, 0.0136, 0.9876], ["In", 0.0072, 0.7706, 0.004], ["In", 0.2347, 0.5192, 0.0006], ["In", 0.5332, 0.2294, 0.993], ["In", 0.7521, 0.0038, 0.0147], ["In", 0.4746, 0.8032, 0.9928], ["In", 0.7687, 0.4678, 0.0045], ["O", 0.4227, 0.7369, 0.5813], ["O", 0.3727, 0.757, 0.7136], ["Y", 0.1715, 0.4656, 0.8896], ["O", 0.6359, 0.201, 0.7861], ["O", 0.354, 0.7639, 0.8904], ["O", 0.7892, 0.7891, 0.6419], ["O", 0.8989, 0.7032, 0.8161], ["O", 0.1955, 0.2987, 0.773], ["Y", 0.3459, 0.9532, 0.8954], ["O", 0.9921, 0.9294, 0.8622], ["O", 0.868, 0.6901, 0.7218], ["O", 0.3689, 0.1784, 0.7279], ["O", 0.5373, 0.9309, 0.8665], ["O", 0.4604, 0.4242, 0.7624], ["O", 0.1768, 0.0087, 0.7494], ["Y", 0.4071, 0.8072, 0.6487], ["O", 0.2717, 0.9624, 0.8346], ["Y", 0.8175, 0.8542, 0.7677], ["O", 0.0023, 0.3647, 0.5684], ["O", 0.6633, 0.3744, 0.5141], ["Y", 0.0094, 0.0297, 0.7167], ["O", 0.8554, 0.428, 0.4774], ["O", 0.2381, 0.7409, 0.6361], ["O", 0.1946, 0.0201, 0.9221], ["O", 0.9474, 0.1595, 0.9066], ["O", 0.6614, 0.8395, 0.7279], ["Y", 0.7962, 0.4593, 0.7387], ["Y", 0.1984, 0.2451, 0.7076], ["Y", 0.6022, 0.4737, 0.9133], ["Y", 0.3259, 0.0724, 0.7826], ["O", 0.7994, 0.9798, 0.9075], ["Y", 0.4459, 0.2421, 0.8879], ["O", 0.5072, 0.2031, 0.609], ["O", 0.7533, 0.4098, 0.8876], ["O", 0.131, 0.6544, 0.9909], ["O", 0.6628, 0.1233, 0.4719], ["Y", 0.497, 0.7947, 0.7568], ["O", 0.5305, 0.9468, 0.6418], ["O", 0.7411, 0.2961, 0.7195], ["Y", 0.7012, 0.6894, 0.6902], ["O", 0.5198, 0.3971, 0.8536], ["Y", 0.7321, 0.5466, 0.5094], ["Y", 0.9709, 0.744, 0.6626], ["O", 0.1778, 0.8301, 0.5096], ["O", 0.6319, 0.1586, 0.8719], ["O", 0.849, 0.2365, 0.82], ["Y", 0.625, 0.0238, 0.9185], ["O", 0.0708, 0.1067, 0.9777], ["Y", 0.3313, 0.3573, 0.8097], ["O", 0.5955, 0.6371, 0.4715], ["O", 0.6303, 0.6082, 0.8654], ["Y", 0.6847, 0.3065, 0.8364], ["O", 0.266, 0.3005, 0.8735], ["O", 0.8428, 0.6718, 0.9029], ["O", 0.6006, 0.1195, 0.7001], ["Y", 0.6935, 0.9687, 0.6782], ["Y", 0.5037, 0.7447, 0.5188], ["O", 0.0476, 0.5987, 0.501], ["Y", 0.6839, 0.251, 0.6564], ["Y", 0.0023, 0.5528, 0.5687], ["O", 0.0919, 0.1537, 0.5878], ["Y", 0.7817, 0.0547, 0.5147], ["Y", 0.1049, 0.9455, 0.8095], ["Y", 0.53, 0.7573, 0.8768], ["O", 0.5822, 0.63, 0.7478], ["O", 0.1508, 0.0994, 0.4883], ["O", 0.2597, 0.9413, 0.5796], ["Y", 0.8756, 0.072, 0.8542], ["Y", 0.9832, 0.7571, 0.8782], ["O", 0.107, 0.6755, 0.7049], ["O", 0.5205, 0.3284, 0.9414], ["O", 0.6262, 0.6523, 0.5573], ["O", 0.0444, 0.8176, 0.9404], ["O", 0.9732, 0.1937, 0.7481], ["Y", 0.4297, 0.0836, 0.6727], ["O", 0.8805, 0.3657, 0.9741], ["Y", 0.5971, 0.0468, 0.5886], ["Y", 0.9909, 0.779, 0.5052], ["O", 0.443, 0.1057, 0.519], ["O", 0.8055, 0.7249, 0.5019], ["Y", 0.8252, 0.5547, 0.8485], ["Y", 0.7952, 0.1556, 0.7574], ["Y", 0.2817, 0.9994, 0.5199], ["Y", 0.5297, 0.2603, 0.739], ["Y", 0.5022, 0.5838, 0.6012], ["O", 0.5426, 0.6723, 0.6555], ["O", 0.6443, 0.0998, 0.9781], ["O", 0.1665, 0.7624, 0.7871], ["Y", 0.0158, 0.6536, 0.7635], ["O", 0.0892, 0.3309, 0.9316], ["O", 0.6813, 0.5684, 0.9627], ["O", 0.6867, 0.5101, 0.689], ["O", 0.4577, 0.7084, 0.8153], ["O", 0.0749, 0.1494, 0.6726], ["O", 0.268, 0.5399, 0.9392], ["O", 0.7608, 0.9994, 0.8043], ["Y", 0.5811, 0.049, 0.8178], ["O", 0.8226, 0.5205, 0.5632], ["O", 0.725, 0.0835, 0.631], ["O", 0.4076, 0.8853, 0.4867], ["O", 0.0146, 0.5916, 0.6326], ["O", 0.9597, 0.749, 0.5673], ["O", 0.5895, 0.8108, 0.9412], ["O", 0.2728, 0.5146, 0.8335], ["O", 0.066, 0.1363, 0.8334], ["Y", 0.1881, 0.5674, 0.6517], ["Y", 0.1346, 0.1744, 0.8948], ["O", 0.3062, 0.9518, 0.6731], ["Y", 0.5261, 0.2709, 0.5362], ["O", 0.4705, 0.9716, 0.7729], ["O", 0.1668, 0.3773, 0.6624], ["O", 0.8547, 0.8783, 0.9833], ["Y", 0.2748, 0.6942, 0.8333], ["O", 0.0665, 0.9044, 0.67], ["O", 0.4308, 0.4175, 0.5702], ["Y", 0.0199, 0.3006, 0.7976], ["Y", 0.3819, 0.3317, 0.6303], ["Y", 0.2041, 0.8325, 0.7149], ["O", 0.4114, 0.3876, 0.4815], ["O", 0.5138, 0.3412, 0.6776], ["O", 0.1986, 0.3374, 0.5088], ["Y", 0.1754, 0.0317, 0.6308], ["O", 0.8376, 0.3008, 0.6251], ["O", 0.3469, 0.6528, 0.5094], ["O", 0.3317, 0.8696, 0.965], ["O", 0.9232, 0.948, 0.4922], ["O", 0.9624, 0.4746, 0.7671], ["O", 0.9879, 0.4424, 0.862], ["O", 0.4225, 0.1865, 0.8203], ["O", 0.1989, 0.565, 0.5775], ["O", 0.8851, 0.2077, 0.5136], ["Y", 0.7546, 0.7343, 0.9534], ["Y", 0.5013, 0.5198, 0.701], ["O", 0.6829, 0.1799, 0.5545], ["O", 0.139, 0.6648, 0.8801], ["O", 0.6897, 0.9183, 0.5506], ["Y", 0.8146, 0.3292, 0.5604], ["Y", 0.2406, 0.7497, 0.5703], ["Y", 0.9117, 0.3381, 0.9101], ["Y", 0.5491, 0.5444, 0.8062], ["Y", 0.9633, 0.9866, 0.9403], ["Y", 0.0651, 0.2256, 0.53], ["O", 0.7199, 0.4692, 0.7996], ["O", 0.3776, 0.5133, 0.6491], ["O", 0.292, 0.1796, 0.6484], ["O", 0.4432, 0.0882, 0.9198], ["Y", 0.7733, 0.7646, 0.5737], ["O", 0.9892, 0.8826, 0.7606], ["Y", 0.2166, 0.7229, 0.9381], ["Y", 0.295, 0.4809, 0.5293], ["Y", 0.0223, 0.283, 0.6294], ["O", 0.8287, 0.0039, 0.7207]]}, "structure_after_r2scan": {"lattice_angstrom": [[12.012, 0.0, 0.0], [0.0, 12.012, 0.0], [0.0, 0.0, 33.169]], "sites_fractional": [["In", 0.0221, 0.0065, 0.4517], ["In", 0.273, 0.2802, 0.4548], ["In", 0.9895, 0.4904, 0.4541], ["In", 0.2756, 0.753, 0.4641], ["In", 0.5051, 0.0211, 0.4644], ["In", 0.7556, 0.2685, 0.4631], ["In", 0.4966, 0.4932, 0.4444], ["In", 0.7267, 0.7368, 0.4487], ["P", 0.126, 0.3791, 0.4095], ["As", 0.3746, 0.1271, 0.412], ["P", 0.1366, 0.8659, 0.4109], ["As", 0.3673, 0.6303, 0.4066], ["P", 0.6333, 0.3706, 0.4073], ["As", 0.8805, 0.1355, 0.4119], ["P", 0.6179, 0.886, 0.4124], ["As", 0.8766, 0.6287, 0.4063], ["In", 0.0058, 0.2505, 0.363], ["In", 0.2454, 0.9996, 0.3641], ["In", 0.0093, 0.755, 0.3624], ["In", 0.2422, 0.5009, 0.3616], ["In", 0.5054, 0.2485, 0.3634], ["In", 0.7518, 0.0058, 0.3657], ["In", 0.5064, 0.7541, 0.3635], ["In", 0.7469, 0.5002, 0.3618], ["P", 0.125, 0.125, 0.3169], ["As", 0.375, 0.375, 0.3169], ["P", 0.125, 0.625, 0.3169], ["As", 0.375, 0.875, 0.3169], ["P", 0.625, 0.125, 0.3169], ["As", 0.875, 0.375, 0.3169], ["P", 0.625, 0.625, 0.3169], ["As", 0.875, 0.875, 0.3169], ["In", 0.004, 0.0, 0.2716], ["In", 0.246, 0.25, 0.2716], ["In", 0.004, 0.5, 0.2716], ["In", 0.246, 0.75, 0.2716], ["In", 0.504, 0.0, 0.2716], ["In", 0.746, 0.25, 0.2716], ["In", 0.504, 0.5, 0.2716], ["In", 0.746, 0.75, 0.2716], ["P", 0.125, 0.375, 0.2263], ["As", 0.375, 0.125, 0.2263], ["P", 0.125, 0.875, 0.2263], ["As", 0.375, 0.625, 0.2263], ["P", 0.625, 0.375, 0.2263], ["As", 0.875, 0.125, 0.2263], ["P", 0.625, 0.875, 0.2263], ["As", 0.875, 0.625, 0.2263], ["In", 0.004, 0.25, 0.1811], ["In", 0.246, 0.0, 0.1811], ["In", 0.004, 0.75, 0.1811], ["In", 0.246, 0.5, 0.1811], ["In", 0.504, 0.25, 0.1811], ["In", 0.746, 0.0, 0.1811], ["In", 0.504, 0.75, 0.1811], ["In", 0.746, 0.5, 0.1811], ["P", 0.125, 0.125, 0.1358], ["As", 0.375, 0.375, 0.1358], ["P", 0.125, 0.625, 0.1358], ["As", 0.375, 0.875, 0.1358], ["P", 0.625, 0.125, 0.1358], ["As", 0.875, 0.375, 0.1358], ["P", 0.625, 0.625, 0.1358], ["As", 0.875, 0.875, 0.1358], ["In", 0.0044, 0.0033, 0.0903], ["In", 0.2538, 0.2417, 0.0882], ["In", 0.0053, 0.4995, 0.0896], ["In", 0.2499, 0.7467, 0.087], ["In", 0.4941, 0.0066, 0.0891], ["In", 0.7495, 0.2442, 0.0913], ["In", 0.5081, 0.4983, 0.0883], ["In", 0.7437, 0.7458, 0.0904], ["P", 0.1277, 0.3686, 0.0451], ["As", 0.3684, 0.1181, 0.0344], ["P", 0.1294, 0.8845, 0.046], ["As", 0.3879, 0.6261, 0.0394], ["P", 0.6223, 0.3568, 0.0453], ["As", 0.8865, 0.1356, 0.045], ["P", 0.6104, 0.8678, 0.0473], ["As", 0.8699, 0.62, 0.043], ["In", 0.0229, 0.2546, 0.9923], ["In", 0.2225, 0.9971, 0.9864], ["In", 0.0046, 0.7579, 0.005], ["In", 0.2327, 0.506, 0.0025], ["In", 0.5344, 0.2158, 0.9938], ["In", 0.7522, 0.9918, 0.0145], ["In", 0.4726, 0.7916, 0.9928], ["In", 0.7678, 0.4569, 0.0042], ["O", 0.4187, 0.7168, 0.5834], ["O", 0.3652, 0.7329, 0.7149], ["Y", 0.1661, 0.4449, 0.8899], ["O", 0.6269, 0.1766, 0.7869], ["O", 0.3495, 0.7414, 0.8913], ["O", 0.7817, 0.7687, 0.6425], ["O", 0.8922, 0.6793, 0.8155], ["O", 0.1878, 0.2759, 0.773], ["Y", 0.3406, 0.9312, 0.8949], ["O", 0.9863, 0.907, 0.8636], ["O", 0.8616, 0.6684, 0.7218], ["O", 0.3645, 0.155, 0.7299], ["O", 0.5295, 0.909, 0.8674], ["O", 0.4535, 0.3988, 0.7632], ["O", 0.1702, 0.9849, 0.7499], ["Y", 0.4001, 0.7838, 0.6496], ["O", 0.2649, 0.9317, 0.8342], ["Y", 0.8111, 0.83, 0.7664], ["O", 0.998, 0.3434, 0.5695], ["O", 0.6614, 0.3544, 0.5161], ["Y", 0.0026, 0.0057, 0.7166], ["O", 0.8517, 0.4132, 0.4787], ["O", 0.2313, 0.7184, 0.6369], ["O", 0.1861, 0.9948, 0.9209], ["O", 0.9409, 0.138, 0.9061], ["O", 0.654, 0.8144, 0.7274], ["Y", 0.7875, 0.4343, 0.7389], ["Y", 0.1958, 0.2207, 0.708], ["Y", 0.5995, 0.4535, 0.9136], ["Y", 0.3197, 0.0456, 0.7834], ["O", 0.7931, 0.9569, 0.9078], ["Y", 0.4402, 0.2205, 0.8888], ["O", 0.5083, 0.19, 0.6075], ["O", 0.7482, 0.387, 0.8875], ["O", 0.1343, 0.6454, 0.9949], ["O", 0.6558, 0.1124, 0.4726], ["Y", 0.492, 0.7699, 0.7571], ["O", 0.5216, 0.925, 0.6419], ["O", 0.7292, 0.2719, 0.7203], ["Y", 0.6951, 0.6647, 0.6902], ["O", 0.5147, 0.3724, 0.8543], ["Y", 0.7263, 0.5273, 0.5113], ["Y", 0.9656, 0.7206, 0.6615], ["O", 0.1721, 0.8129, 0.5115], ["O", 0.6253, 0.1348, 0.8723], ["O", 0.8414, 0.2114, 0.8196], ["Y", 0.6183, 0.0023, 0.9192], ["O", 0.0705, 0.0921, 0.9755], ["Y", 0.3242, 0.3316, 0.8102], ["O", 0.5923, 0.6256, 0.474], ["O", 0.6236, 0.5852, 0.8653], ["Y", 0.6784, 0.2824, 0.8367], ["O", 0.26, 0.2788, 0.8743], ["O", 0.8367, 0.6521, 0.9014], ["O", 0.5963, 0.0942, 0.7003], ["Y", 0.6881, 0.9417, 0.6767], ["Y", 0.5026, 0.7329, 0.5218], ["O", 0.0431, 0.5833, 0.5033], ["Y", 0.6763, 0.2242, 0.6552], ["Y", 0.997, 0.5311, 0.5697], ["O", 0.0925, 0.1326, 0.5879], ["Y", 0.7722, 0.0366, 0.5145], ["Y", 0.097, 0.9223, 0.8097], ["Y", 0.5243, 0.735, 0.877], ["O", 0.5763, 0.6049, 0.7484], ["O", 0.1425, 0.0764, 0.4907], ["O", 0.2591, 0.9185, 0.5813], ["Y", 0.8681, 0.0482, 0.854], ["Y", 0.9787, 0.7324, 0.8765], ["O", 0.0995, 0.6525, 0.7049], ["O", 0.5181, 0.309, 0.9414], ["O", 0.6213, 0.6313, 0.5593], ["O", 0.0354, 0.7917, 0.9402], ["O", 0.963, 0.1672, 0.7481], ["Y", 0.4232, 0.0567, 0.6758], ["O", 0.8783, 0.3534, 0.9741], ["Y", 0.5839, 0.0249, 0.5877], ["Y", 0.9859, 0.7618, 0.5083], ["O", 0.4416, 0.0845, 0.5223], ["O", 0.802, 0.7057, 0.505], ["Y", 0.819, 0.531, 0.8479], ["Y", 0.7851, 0.1292, 0.7571], ["Y", 0.2755, 0.982, 0.522], ["Y", 0.5269, 0.2383, 0.7386], ["Y", 0.4952, 0.5618, 0.6019], ["O", 0.5351, 0.6486, 0.6569], ["O", 0.643, 0.0858, 0.9777], ["O", 0.1547, 0.7363, 0.7887], ["Y", 0.0079, 0.6286, 0.7631], ["O", 0.0839, 0.3109, 0.9316], ["O", 0.6805, 0.5535, 0.9616], ["O", 0.6793, 0.486, 0.6894], ["O", 0.4525, 0.686, 0.8159], ["O", 0.0727, 0.1263, 0.6731], ["O", 0.2568, 0.5212, 0.9406], ["O", 0.7533, 0.9743, 0.8042], ["Y", 0.574, 0.0249, 0.8183], ["O", 0.8176, 0.4985, 0.5648], ["O", 0.715, 0.0576, 0.6298], ["O", 0.4024, 0.87, 0.4888], ["O", 0.0086, 0.5643, 0.6337], ["O", 0.9538, 0.73, 0.5707], ["O", 0.5861, 0.7941, 0.9415], ["O", 0.2718, 0.4921, 0.834], ["O", 0.0603, 0.1127, 0.8335], ["Y", 0.183, 0.5438, 0.6519], ["Y", 0.1277, 0.1533, 0.8953], ["O", 0.2991, 0.9273, 0.6749], ["Y", 0.5241, 0.2509, 0.5378], ["O", 0.4649, 0.947, 0.7729], ["O", 0.1658, 0.3521, 0.6623], ["O", 0.8515, 0.8651, 0.9838], ["Y", 0.269, 0.6724, 0.8336], ["O", 0.0606, 0.8811, 0.6701], ["O", 0.4256, 0.3984, 0.5708], ["Y", 0.0118, 0.2737, 0.7969], ["Y", 0.3764, 0.3091, 0.6304], ["Y", 0.1965, 0.8083, 0.7151], ["O", 0.4062, 0.3808, 0.481], ["O", 0.5065, 0.3175, 0.6779], ["O", 0.1976, 0.3175, 0.5098], ["Y", 0.1711, 0.0077, 0.6315], ["O", 0.8336, 0.2738, 0.6259], ["O", 0.3433, 0.6386, 0.512], ["O", 0.3276, 0.8529, 0.965], ["O", 0.9142, 0.9275, 0.4925], ["O", 0.9527, 0.4497, 0.7676], ["O", 0.982, 0.4235, 0.8632], ["O", 0.4123, 0.1579, 0.823], ["O", 0.1941, 0.5439, 0.5788], ["O", 0.8809, 0.1863, 0.5148], ["Y", 0.7536, 0.7201, 0.952], ["Y", 0.4944, 0.4964, 0.7015], ["O", 0.6792, 0.1559, 0.5551], ["O", 0.1353, 0.6421, 0.8806], ["O", 0.6715, 0.8933, 0.5489], ["Y", 0.8112, 0.3067, 0.5613], ["Y", 0.2373, 0.7282, 0.5708], ["Y", 0.906, 0.3175, 0.9105], ["Y", 0.5408, 0.5193, 0.8068], ["Y", 0.9614, 0.9644, 0.9386], ["Y", 0.0618, 0.2065, 0.5302], ["O", 0.7119, 0.4441, 0.7999], ["O", 0.3712, 0.4901, 0.6496], ["O", 0.2917, 0.1537, 0.6492], ["O", 0.4358, 0.0665, 0.9211], ["Y", 0.7657, 0.7451, 0.5745], ["O", 0.9825, 0.8611, 0.7609], ["Y", 0.2105, 0.704, 0.9387], ["Y", 0.2912, 0.4638, 0.5299], ["Y", 0.0198, 0.2598, 0.6296], ["O", 0.8216, 0.9784, 0.72]]}, "definitions": "The barrier for holes is the channel's valence edge less the insulator's, and that for electrons is the insulator's conduction edge less the channel's. By our own rule, the glass's valence edge passes over one filled level for every 20 anions, which in oxides usually puts it 0.2 to 0.7 eV under the highest, and with nitrogen can put it further. Its conduction edge passes over up to as many empty levels that are spread over fewer than ten atoms.", "run_times": ["r²SCAN and HSE06 on the channel's crystal in our DFT code (8 atoms): 118 s on 16 vCPUs (AMD EPYC).", "melt, quench and vibrations of the glass with PET-MAD, 6 runs (100 atoms): 794 to 1,457 s each on 4 vCPUs (AMD EPYC, Intel Xeon).", "r²SCAN relaxation of the glass in our DFT code, 6 runs (100 atoms): 71 to 793 s each on 16 vCPUs (AMD EPYC, Intel Xeon).", "levels of the glass in our DFT code, once with HSE06 and twice with dielectric-dependent PBE0, 6 runs (100 atoms): 268 to 374 s each on 16 vCPUs (AMD EPYC, Intel Xeon).", "melt and quench of the insulator on the channel with PET-MAD, 10 runs (240 atoms): 604 to 1,366 s each on 16 vCPUs (AMD EPYC, Intel Xeon).", "r²SCAN relaxation of the stack in our DFT code, 10 runs (240 atoms): 256 to 524 s each on 16 vCPUs (AMD EPYC, Intel Xeon)."]}